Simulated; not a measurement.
{"formula": "Mg8PdBi2", "space_group": "C2/m", "property": "electric field gradients and quadrupole couplings", "method": {"name": "r²SCAN", "program": "our DFT code", "known_error": "In our tests on 74 crystals, 83 quadrupole couplings of various elements lay typically 10% from the measured ones, and within 25% four times in five, though small ones can be far off."}, "notes": ["The gradients are for atoms at rest. Vzz is the tensor's principal value of largest size. A coupling is the size of eQVzz/h, for the isotope's tabulated quadrupole moment Q (Stone, IAEA, INDC(NDS)-0833, 2021, and for Bi arXiv:2503.19488). A site's number counts its element's sites in the structure's order. The gradients are calculated with harder PAW data than usual, which can change the gradients at elements other than Bi by about a tenth.", "Spin–orbit coupling is left out, which can move the gradients at and beside Bi. In our tests it moved some heavy elements' by next to nothing, and Bi's in Bi₂Se₃ by over half.", "The gradient at Pd is what is left of large parts that cancel. In our repeats of gradients over 0.3 × 10²¹ V/m² that passed our other checks, our DFT code's and VASP's sizes differed by over a quarter at 3 of 36 sites of Pd and 12 of 55 of Pt."], "caution": "Some of these results are doubtful; see the notes after them.", "values": {"sites": {"Mg1": {"Vzz_1e21_V_per_m2": -1.43, "asymmetry": 0.13, "isotope": "25Mg", "quadrupole_coupling_size_MHz": 6.9, "highest_NQR_line_MHz": 2.06}, "Mg2": {"Vzz_1e21_V_per_m2": -1.2, "asymmetry": 0.6, "isotope": "25Mg", "quadrupole_coupling_size_MHz": 5.79, "highest_NQR_line_MHz": 1.64}, "Mg3": {"Vzz_1e21_V_per_m2": -1.1, "asymmetry": 0.25, "isotope": "25Mg", "quadrupole_coupling_size_MHz": 5.28, "highest_NQR_line_MHz": 1.57}, "Mg4": {"Vzz_1e21_V_per_m2": 1.85, "asymmetry": 0.5, "isotope": "25Mg", "quadrupole_coupling_size_MHz": 8.9, "highest_NQR_line_MHz": 2.55}, "Pd": {"Vzz_1e21_V_per_m2": -4.66, "asymmetry": 0.71, "isotope": "105Pd", "quadrupole_coupling_size_MHz": 74.4, "highest_NQR_line_MHz": 20.6}, "Bi": {"Vzz_1e21_V_per_m2": 12.1, "asymmetry": 0.46, "Vzz_axis": "along c", "isotope": "209Bi", "quadrupole_coupling_size_MHz": 124, "highest_NQR_line_MHz": 20.2}}}, "structure": {"cell": {"a": 20.761, "b": 4.427, "c": 5.883, "beta": 96.04}, "sites": [["Mg", "4i", 0.0708, 0, 0.6455], ["Mg", "4i", 0.1326, 0, 0.1488], ["Mg", "4i", 0.2382, 0, 0.8021], ["Mg", "4i", 0.47, 0, 0.7619], ["Pd", "2a", 0, 0, 0], ["Bi", "4i", 0.34, 0, 0.4806]], "relaxed_in": "r²SCAN", "starting_structure": "a calculated one from the Alexandria database"}, "ground_state": {"method": "r²SCAN", "program": "our DFT code", "energy_above_hull_meV_per_atom": 100, "magnetic_order": "none"}, "notes_on_the_results": {"notes": ["By Löwdin's projections, Bi's p orbital along the axis of Vzz holds 1.57 electrons, and the two across it 1.61 each on average. These counts move charge from anions to cations, so they compare only between sites with like neighbours, and to about 0.03 electron. In our tests an imbalance of under 0.2 electron followed the gradient poorly.", "At Mg1, Mg2, Mg3, Mg4 and Pd, a coarser mesh of k-points may change the gradient by up to a quarter, or by 0.04 × 10²¹ V/m² where it is small."]}, "run_times": {"this_property": ["Our DFT code, r²SCAN single point with electric field gradients, 2 runs (11 atoms, 800 eV cutoff): 26 s (336 k-points) and 35 s (720 k-points) on 16 vCPUs (AMD EPYC).", "Our DFT code, r²SCAN single point (11 atoms, 336 k-points): 15 s on 16 vCPUs (AMD EPYC).", "Together these used 20 vCPU-minutes."]}}